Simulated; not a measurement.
{"formula": "Sr3CaFe4O12", "space_group": "Amm2", "property": "relaxed structure and formation energy", "method": {"name": "r²SCAN+U (U = 2.5 eV on Fe)", "program": "dft", "known_error": "On oxides and halides with a U in our tests, it missed measured formation enthalpies by 0.03 eV per atom and volumes by 1% on average. Its competing phases and elements may have used any of our builds. Put on one zero, their energies agreed within 0.13 meV per atom in nine of ten, but about one magnetic run in fifty ended in another state."}, "notes": ["The hull is built from a list of measured and predicted phases of these elements, in the same method. Most of those were relaxed by a learned potential and then loosely by DFT, which in a few left the potential's cell as it was.", "The energies of the metals with a U, and of O₂, F₂ and Cl₂, each have a shift that is fitted to measured formation enthalpies.", "The states at the Fermi level are averaged over about 0.1 eV.", "A label such as Sr1 counts that element's sites, in the structure's order.", "The formation energy is relative to fcc Sr (ferromagnetic in r²SCAN, unlike the real metal; the moments lower that metal by about 8 meV per Sr atom), fcc Ca, Fe's fitted energy and O₂'s fitted energy.", "r²SCAN+U can choose the wrong magnetic order, or give one to a crystal that really has none."], "caution": "Some of these results are doubtful; see the notes after them.", "structure": {"cell": {"a": 7.654, "b": 7.646, "c": 7.694}, "sites": [["Sr", "2a", 0, 0, 0], ["Sr", "2a", 0, 0, 0.4981], ["Sr", "2b", 0.5, 0, 0.502], ["Ca", "2b", 0.5, 0, 0.0062], ["Fe", "8f", 0.2518, 0.25, 0.2509], ["O", "4c", 0.2309, 0, 0.2467], ["O", "4c", 0.2777, 0, 0.7614], ["O", "4d", 0, 0.2295, 0.75], ["O", "4e", 0.5, 0.2232, 0.2442], ["O", "8f", 0.2529, 0.2466, 0.5007]], "relaxed_in": "r²SCAN+U (U = 2.5 eV on Fe)", "before_relaxation": {"source": "a calculated one from the Materials Project", "space_group": "Pm", "cell": {"a": 5.482, "b": 7.79, "c": 5.505, "beta": 90.23}, "sites": [["Sr", "1a", 0, 0, 0], ["Sr", "1a", 0.4955, 0, 0.4954], ["Sr", "1b", 0.523, 0.5, 0.4992], ["Ca", "1b", 0.0379, 0.5, 0.9968], ["Fe", "2c", 0.0097, 0.2519, 0.4985], ["Fe", "2c", 0.5126, 0.2516, 0.9986], ["O", "1a", 0.007, 0, 0.5356], ["O", "1a", 0.5166, 0, 0.9613], ["O", "1b", 0.0117, 0.5, 0.4416], ["O", "1b", 0.4938, 0.5, 0.0346], ["O", "2c", 0.2395, 0.2322, 0.2289], ["O", "2c", 0.277, 0.2706, 0.7307], ["O", "2c", 0.739, 0.2323, 0.2717], ["O", "2c", 0.7886, 0.2807, 0.7751]]}}, "values": {"formation_energy_eV_per_atom": -2.223, "energy_above_hull_meV_per_atom": 12, "band_gap_eV": 0.0, "states_at_fermi_level_per_eV_per_atom": 0.12, "unenhanced_sommerfeld_coefficient_mJ_per_K2_per_mol_of_atoms": 0.28, "density_g_per_cm3": 5.3, "volume_Å3_per_atom": 11.26, "magnetic_order": "ferromagnetic", "kind_of_order_is_decided_in_this_method": true, "net_moment_μB_per_formula_unit": 16.0, "dimensions_of_bonding": 3, "is_polar": true, "nearest_neighbours_Å": {"Fe–O": 1.91, "Ca–O": 2.5, "Sr–O": 2.59}, "neighbours": {"Sr1, Sr2 and Sr3": "12 O at 2.59 to 2.94 Å [SrO₁₂ cuboctahedron]", "Ca": "12 O at 2.50 to 2.92 Å [CaO₁₂ cuboctahedron]", "Fe": "6 O (1 at 1.91, 4 at 1.92 and 1 at 1.93 Å) [FeO₆ octahedron]", "O1, O2 and O5": "2 Fe at 1.92 Å (167 to 178° apart), 3 Sr at 2.59 to 2.94 Å and 1 Ca at 2.54 to 2.77 Å", "O3": "2 Fe at 1.93 Å (171° apart) and 4 Sr at 2.60 to 2.82 Å", "O4": "2 Fe at 1.91 Å (167° apart), 2 Ca at 2.50 and 2.92 Å and 2 Sr at 2.62 and 2.82 Å"}, "shortest_distances_of_other_pairs_Å": {"Ca–Fe": 3.29, "Sr–Fe": 3.31, "Fe–Fe": 3.8, "Sr–Ca": 3.81, "Sr–Sr": 3.82}, "lowest_mixture_of_other_formulas": [{"formula": "SrFeO3", "space_group": "Pm-3m", "share_of_atoms": 0.75, "formation_energy_eV_per_atom": -2.236, "structure_is_from": "the Materials Project"}, {"formula": "CaFeO3", "space_group": "Pnma", "share_of_atoms": 0.25, "formation_energy_eV_per_atom": -2.231, "structure_is_from": "the Materials Project"}], "energy_above_that_mixture_meV_per_atom": 12}, "notes_on_the_results": {"notes": ["DFT reaches this structure both by itself and after a learned potential has taken the relaxation's first steps. No distortion of lower symmetry was looked for, except any that an order of spins or orbitals brings, so the crystal may be unstable against one.", "The crystal's relaxation began in space group Pm with 20 atoms in the primitive cell, and ended within 0.03 Å of the higher symmetry of space group Amm2.", "Through its 12 O, Sr1 shares faces with 4 Sr, 2 Ca and 8 Fe, and corners with 12 Sr. Through its 12 O, Sr2 shares faces with 6 Sr and 8 Fe, and corners with 4 Sr and 8 Ca. Through its 12 O, Sr3 shares faces with 2 Sr, 4 Ca and 8 Fe, and corners with 12 Sr. Through its 12 O, Ca shares faces with 6 Sr and 8 Fe, and corners with 8 Sr and 4 Ca. Through its 6 O, Fe shares faces with 6 Sr and 2 Ca, and corners with 6 Fe (Fe–O–Fe 167 to 178°).", "Another structure of this formula, one from the Materials Project in space group Pm, is level with the crystal, and has nearly the same volume.", "Occupations of the d shells' natural orbitals, out of 1 for each spin, with U = 2.5 eV on Fe: Fe, majority 1.00 × 3, 0.87 × 2 and minority 0.29 × 2, 0.17 × 2, 0.16.", "The electrons with a U may settle in several states, and this is the lowest that a search found in this cell.", "The crystal comes out as a metal with its U, which suits insulators: a U favours moments, and an order of charges or orbitals that would open a gap can be missed."]}, "run_times": {"relaxation_and_ground_state": ["The learned potential PET-OMat, first guess at the structure, which DFT may not use (20 atoms): 12 s on 4 vCPUs (AMD EPYC).", "r²SCAN+U single point, 20 runs (20 atoms): from 16 s (24 k-points, spin-polarised, light settings) to 66 s (36 k-points, spin-polarised) on 4 vCPUs, summing to 13 min.", "r²SCAN+U single point, 20 runs (spin-polarised, light settings): from 18 s (20 atoms, 108 k-points) to 48 s (40 atoms, 72 k-points) on 16 vCPUs (AMD EPYC), summing to 11 min.", "r²SCAN+U search for the lowest filling of the orbitals, 3 runs (20 atoms, 12 k-points, spin-polarised, light settings): 22 to 48 s each on 4 vCPUs (AMD EPYC), summing to 1.8 min.", "r²SCAN+U relaxation, 10 runs (spin-polarised): from 33 s (20 atoms, 72 k-points, 5 steps) to 4.3 min (40 atoms, 96 k-points, 13 steps) on 16 vCPUs (AMD EPYC), summing to 26 min.", "r²SCAN+U single point with band energies, 2 runs (20 atoms, 392 k-points, spin-polarised): 74 s (bands at 15 k-points) and 2.0 min (bands at 260 k-points) on 16 vCPUs (AMD EPYC).", "Together these used 12 vCPU-hours."]}}